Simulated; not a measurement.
{"formula": "SnP2O7", "space_group": "Pa-3", "property": "Bader charges", "method": {"name": "r²SCAN, with Bader's analysis of the density", "program": "our DFT code", "known_error": "In our tests on over 100 crystals, our DFT code's and VASP's mean charges of an element differed by 0.01 e in the median, and by about 0.3 e at most, in perchlorates, where our DFT code's match a calculation with all the electrons."}, "notes": ["Sites are numbered by element in the order of the structure's list, and are given only where an element's atoms differ by 0.05 e or more.", "A Bader charge is not an oxidation state: in a salt it's usually smaller, and in an alloy it also counts how the atoms share the space.", "Our own script averages the atoms' charges, and gives any maximum of the density on a bond between two like atoms of a non-metal or metalloid to those atoms.", "The values leave out spin–orbit coupling.", "The remaining notes are on the crystal's structure and ground state.", "A real form can lie above another if it is made at high pressure or temperature. DFT can also misrank two forms, as r²SCAN puts rutile above anatase, and hcp Co above bcc.", "The gap in r²SCAN is typically 20 to 30% too narrow, by our tests."], "caution": "The crystal's structure or ground state is in some doubt; see the notes after the results.", "values": {"mean_charges_e": {"Sn": 2.87, "P": 3.95, "O": -1.54}, "charges_of_unlike_sites_e": {"O1": -1.63, "O2": -1.52}, "mean_basin_volumes_Å3": {"Sn": 9.1, "P": 2.7, "O": 17.3}}, "structure": {"cell": {"a": 8.274}, "sites": [["Sn", "4a", 0, 0, 0], ["P", "8c", 0.3898, 0.3898, 0.3898], ["O", "4b", 0.5, 0.5, 0.5], ["O", "24d", 0.053, 0.718, 0.4073]], "relaxed_in": "r²SCAN", "starting_structure": "a calculated one from the Open Quantum Materials Database"}, "ground_state": {"method": "r²SCAN", "program": "our DFT code", "energy_above_hull_meV_per_atom": 49, "magnetic_order": "none"}, "notes_on_the_results": {"notes": ["The basins leave out 4% of the cell, where the density is under 0.001 electrons per bohr³.", "The remaining notes are on the crystal's structure and ground state.", "The crystal lies 49 meV per atom above another structure of this formula, one from the Materials Project in space group P-1."]}, "run_times": {"this_property": ["Our DFT code, r²SCAN single point with Bader charges (40 atoms, 5×5×5 k-mesh): 29 s on 16 vCPUs (Intel Xeon)."]}}